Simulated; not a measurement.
{"formula": "Y5Pt2Au2", "space_group": "Cmce", "property": "relaxed structure and formation energy", "method": {"name": "r²SCAN", "program": "our DFT code", "known_error": "On alloys and other crystals with few anions or none in our tests, it missed measured formation enthalpies by 0.05 eV per atom and volumes by 1.5% on average. Its competing phases and elements may have used any of our builds. Put on one zero, their energies agreed within 0.13 meV per atom in nine of ten, but about one magnetic run in fifty ended in another state."}, "notes": ["A learned potential took the relaxation's first steps, and DFT finished it. No distortion of lower symmetry was looked for, except any that an order of spins or orbitals brings, so the crystal may be unstable against one.", "The values with spin–orbit coupling rest on a further run, with no atom moved. All the others leave it out. In our tests on six compounds, our DFT code and VASP differed by 0.01 eV per atom on average in the coupling's effect on the formation energy.", "The hull is built from a list of measured and predicted phases of these elements, in the same method. Most of those were relaxed by a learned potential and then loosely by DFT, which in a few left the potential's cell as it was.", "In our tests the cohesive energies of 22 transition metals missed by 0.4 eV per atom on average, and a compound carries its elements' errors in proportion.", "The states at the Fermi level are averaged over about 0.1 eV.", "A label such as Y1 counts that element's sites, in the structure's order.", "The formation energy is relative to hcp Y (ferromagnetic in r²SCAN, unlike the real metal; the moments lower that metal by about 40 meV per Y atom), fcc Pt and fcc Au.", "Our list of phases has no other structure of this formula, so none was compared."], "structure": {"cell": {"a": 15.389, "b": 7.453, "c": 7.602}, "sites": [["Y", "4a", 0, 0, 0], ["Y", "16g", 0.1344, 0.1721, 0.33], ["Pt", "8f", 0, 0.1295, 0.632], ["Au", "8d", 0.2059, 0, 0]], "relaxed_in": "r²SCAN", "before_relaxation": {"source": "a calculated one from the Alexandria database", "space_group": "Cmce", "cell": {"a": 15.356, "b": 7.483, "c": 7.709}, "sites": [["Y", "4a", 0, 0, 0], ["Y", "16g", 0.1334, 0.1713, 0.3291], ["Pt", "8f", 0, 0.1299, 0.6324], ["Au", "8d", 0.2061, 0, 0]]}}, "values": {"formation_energy_eV_per_atom": -1.029, "energy_above_hull_meV_per_atom": 32, "cohesive_energy_eV_per_atom": 5.34, "band_gap_eV": 0.0, "states_at_fermi_level_per_eV_per_atom": 0.73, "unenhanced_sommerfeld_coefficient_mJ_per_K2_per_mol_of_atoms": 1.72, "density_g_per_cm3": 9.36, "volume_Å3_per_atom": 24.22, "magnetic_order": "none", "formation_energy_with_spin_orbit_eV_per_atom": -1.04, "band_gap_with_spin_orbit_eV": 0.0, "states_at_fermi_level_with_spin_orbit_per_eV_per_atom": 0.75, "dimensions_of_bonding": 3, "is_polar": false, "nearest_neighbours_Å": {"Pt–Pt": 2.78, "Y–Pt": 2.94, "Y–Au": 2.98}, "neighbours": {"Y1": "4 Pt (2 at 2.94 and 2 at 2.96 Å), 2 Au at 3.17 Å and 8 Y (4 at 3.45 and 4 at 3.50 Å)", "Y2": "3 Pt (1 at 2.95, 1 at 3.07 and 1 at 3.11 Å), 3 Au (1 at 2.98, 1 at 3.03 and 1 at 3.06 Å) and 3 Y (1 at 3.45, 1 at 3.50 and 1 at 3.64 Å)", "Pt": "1 Pt at 2.78 Å and 8 Y at 2.94 to 3.11 Å", "Au": "7 Y at 2.98 to 3.17 Å"}, "shortest_distances_of_other_pairs_Å": {"Au–Au": 3.97}, "lowest_mixture_of_other_formulas": [{"formula": "Y2PtAu", "space_group": "P2_1/m", "share_of_atoms": 0.444, "formation_energy_eV_per_atom": -1.16, "structure_is_from": "Alexandria"}, {"formula": "Y2Pt", "space_group": "Pnma", "share_of_atoms": 0.333, "formation_energy_eV_per_atom": -0.998, "structure_is_from": "the Materials Project"}, {"formula": "YAu", "space_group": "Cmcm", "share_of_atoms": 0.222, "formation_energy_eV_per_atom": -0.957, "structure_is_from": "the Materials Project"}], "energy_above_that_mixture_meV_per_atom": 32}, "notes_on_the_results": {"notes": ["No lower state came from starting with parallel or opposed spins."]}, "run_times": {"relaxation_and_ground_state": ["The learned potential PET-MAD, first guess at the structure, which DFT may not use (18 atoms): 8 s on 4 vCPUs (Intel Xeon).", "Our DFT code, r²SCAN single point, 2 runs (18 atoms): 12 s (90 k-points, light settings) and 34 s (3×3×3 k-mesh, spin-polarised) on 4 vCPUs (AMD EPYC).", "Our DFT code, r²SCAN single point, 10 runs (18 atoms): from 12 s to 27 s (both of those: 90 k-points, spin-polarised, light settings) on 16 vCPUs, summing to 2.8 min.", "Our DFT code, r²SCAN relaxation (18 atoms, 90 k-points, 6 steps): 15 s on 16 vCPUs (AMD EPYC).", "Our DFT code, r²SCAN single point with band energies (18 atoms, 120 k-points, bands at 122 k-points): 28 s on 16 vCPUs (Intel Xeon).", "Our DFT code, r²SCAN single point with density of states (18 atoms, 48 k-points, 384-point k-mesh for the density of states): 13 s on 16 vCPUs (AMD EPYC).", "Our DFT code, r²SCAN+SOC single point with density of states (18 atoms, 48 k-points, 384-point k-mesh for the density of states): 43 s on 16 vCPUs (AMD EPYC).", "Together these used 74 vCPU-minutes."]}}